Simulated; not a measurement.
{"formula": "W", "space_group": "Im-3m", "property": "lattice thermal conductivity", "of": {"temperature_K": 300}, "method": {"name": "the phonons' Boltzmann equation with three-phonon, four-phonon and isotope scattering but none by electrons, and wave-like tunnelling between branches, on forces from r²SCAN", "program": "The DFT code, phono3py 4.13 and FourPhonon 1.3, with our own scripts for the force constants", "known_error": "In our test on six metals, against the lattice's part in published calculations that have the electrons' scattering, three came within 15% and three were about 2 to 4 times too high, and four carbides and nitrides that we checked for their high values were 4 to 9 times too high."}, "notes": ["The conductivity is a mean over directions, for the perfect lattice as it is at 0 K, whether or not that survives to this temperature.", "The force constants were fitted to the forces in 66 randomly displaced supercells.", "In r²SCAN the crystal has no gap, or one of under 0.1 eV. Heat that electrons carry, which is most of a good metal's, is left out, and so is their scattering of phonons. In our test, InAs, InSb and black phosphorus, whose calculated gaps are under 0.1 eV, came within 13% of their measured conductivities. Cu, TiC and θ-TaN came within 15% of the lattice's part in published calculations that have that scattering, but W was 4 times as high. Al was about 2 to 3.5 times as high as published even without it.", "The strongest bonds set the cubic forces' share, which says little of a loosely held atom.", "The carriers' medians are weighted by the heat that each mode carries, and that of the free path needn't be the product of the other two. These medians follow whichever modes still carry the heat, so more scattering can raise them.", "Branches are counted from the lowest at each wavevector.", "The phonons' mesh has 29,791 wavevectors, and a listed mode's share of the heat is that of all its equivalent wavevectors together. The modes nearest Γ also stand for the longer waves that the mesh misses, so their shares, and those of the lowest frequencies, depend on the mesh.", "The grains' walls are taken to scatter every phonon.", "The heat capacity and the diffusivity too are the vibrations' alone.", "The supercells' electrons are smeared by 0.2 eV, which weakens any anomaly that comes from the Fermi surface.", "Wavevectors q are in the reciprocal axes of the conventional cell.", "The values leave out spin–orbit coupling."], "caution": "Some of these results are doubtful; see the notes after them.", "structure": {"cell": {"a": 3.169}, "sites": [["W", "2a", 0, 0, 0]], "relaxed_in": "r²SCAN", "starting_structure": "a measured one from the Crystallography Open Database"}, "values": {"conductivity_W_per_m_K": 190, "isotopically_pure_conductivity_W_per_m_K": 280, "conductivity_in_100_nm_grains_W_per_m_K": 63, "lattice_thermal_diffusivity_mm2_per_s": 75, "isochoric_heat_capacity_MJ_per_m3_K": 2.47, "heat_carriers": {"median_free_path_nm": 190, "median_speed_km_per_s": 2.3, "median_lifetime_ps": 58, "percent_of_heat_capacity_that_carries_half_the_heat": 14}, "frequency_below_which_heat_is_carried_cm-1": {"50%": 135, "90%": 181}, "percent_of_heat_by_frequency_cm-1": {"0 to 20": 1, "20 to 40": 4, "40 to 60": 2, "60 to 80": 4, "80 to 100": 9, "100 to 120": 15, "120 to 140": 20, "140 to 160": 19, "160 to 180": 15, "180 to 200": 8, "over 200": 2}, "percent_of_heat_by_branch": {"1": 27, "2": 40, "3": 33}, "modes_that_carry_the_most_heat": [{"branch": 3, "at": "q = (1/31, 1/31, 0)", "equivalent_wavevectors": 12, "frequency_cm-1": 25, "speed_km_per_s": 5.3, "lifetime_ps": 920, "percent_of_heat": 2.5}, {"branch": 3, "at": "q = (5/31, 4/31, 1/31)", "equivalent_wavevectors": 48, "frequency_cm-1": 110, "speed_km_per_s": 4.4, "lifetime_ps": 70, "percent_of_heat": 0.5}, {"branch": 3, "at": "q = (2/31, 1/31, 1/31)", "equivalent_wavevectors": 24, "frequency_cm-1": 44, "speed_km_per_s": 5.2, "lifetime_ps": 130, "percent_of_heat": 0.5}, {"branch": 3, "at": "q = (7/31, 2/31, 1/31)", "equivalent_wavevectors": 48, "frequency_cm-1": 124, "speed_km_per_s": 4.2, "lifetime_ps": 73, "percent_of_heat": 0.5}, {"branch": 3, "at": "q = (6/31, 3/31, 1/31)", "equivalent_wavevectors": 48, "frequency_cm-1": 115, "speed_km_per_s": 4.3, "lifetime_ps": 67, "percent_of_heat": 0.5}, {"branch": 1, "at": "q = (1/31, 1/31, 0)", "equivalent_wavevectors": 12, "frequency_cm-1": 14, "speed_km_per_s": 2.9, "lifetime_ps": 540, "percent_of_heat": 0.4}, {"branch": 3, "at": "q = (5/31, 2/31, 1/31)", "equivalent_wavevectors": 48, "frequency_cm-1": 95, "speed_km_per_s": 4.7, "lifetime_ps": 49, "percent_of_heat": 0.4}, {"branch": 3, "at": "q = (6/31, 5/31, 1/31)", "equivalent_wavevectors": 48, "frequency_cm-1": 130, "speed_km_per_s": 4.0, "lifetime_ps": 81, "percent_of_heat": 0.4}], "heat_capacity_weighted_anharmonic_linewidth_percent_of_frequency": 0.075, "cubic_forces_at_classical_thermal_displacements_percent_of_harmonic": 8, "four_phonon_percent_of_heat_carrying_phonons_scattering": 12, "tunnelling_percent_of_conductivity": 0}, "measured": ["Measured: thermal conductivity 167 W/(m K) (bcc, 273 to 373 K).", "Measured: thermal conductivity 166.2 W/(m K) (273 to 373 K).", "Measured: thermal conductivity 174 W/(m K) (solid)."], "ground_state": {"method": "r²SCAN", "program": "dft", "energy_above_hull_meV_per_atom": 0, "magnetic_order": "none"}, "notes_on_the_results": {"notes": ["Its phonons live so long that scattering by electrons, which is left out, may well dominate. So the conductivity may be several times too high, and fall too fast with temperature.", "The conductivity would be 27% higher without four-phonon scattering, and 33% lower in the relaxation-time approximation. The rise without four-phonon scattering is more than those collisions' share suggests, partly since it rests on modes with little other scattering, which are sampled coarsely.", "A separate calculation of its harmonic spectrum, by frozen waves, found no imaginary mode at its own wavevectors."]}, "run_times": {"this_property": ["Drawing of randomly displaced supercells: 1 s on 4 vCPUs (AMD EPYC).", "r²SCAN single point, 68 runs: from 11 s (21 atoms, 48 k-points) to 89 s (29 atoms, 112 k-points) on 16 vCPUs, summing to 30 min.", "r²SCAN single point, 2 runs (16 atoms, 72 k-points): 30 to 31 s each on 4 vCPUs (AMD EPYC).", "phono3py and FourPhonon, phonon Boltzmann transport with three-phonon scattering and randomly sampled four-phonon processes, after a fit of force constants to given forces (1 atom, 29,791 three-phonon q-points): 10 min on 16 vCPUs (Intel Xeon).", "Together these used 11 vCPU-hours."]}}